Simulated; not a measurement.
{"material": "amorphous Sn₅₁Ga₃₅W₁₄ oxide", "family": "amorphous oxide semiconductors", "design": {"base": "Sn", "second": "Ga", "second_percent": 35, "third": "W", "third_percent": 14, "fourth": null, "fourth_percent": 0}, "nominal_atomic_percent": {"Ga": 11.8, "O": 66.27, "Sn": 17.2, "W": 4.72}, "method": "One cell of this glass, which learned potentials quenched from the melt and DFT then relaxed. One cell's values scatter about the glass's. Springs kept the hot anions from pairing. So fast a quench leaves more disorder than a real glass has, and the composition may really crystallise or unmix. VASP then calculated the cells in r²SCAN+rVV10 at one k-point, without spin. A cell counts as relaxed if no force is over 0.15 eV/Å. A learned potential proposes how the ions follow a strain or a field, and directions in which it slides are pinned. That can leave one cell's modulus a fifth too high. The moduli are Voigt's averages, an upper bound. Neighbours are counted within 1.32 times the cation's usual distance to its three nearest anions, and their means are over the cations. The mean bond length averages each kind of bond's median. The formation energy is from the elements' crystals and molecules, whose runs had their own cutoff and k-meshes, with no correction. The electrons' responses are plain r²SCAN's. The spectrum is of independent electrons on a finer mesh, with the empty bands raised by HSE06's shift. Tauc's line is fitted where α is 30,000 to 200,000 per cm, and no gap is given where it ends well below the cells' lowest transitions. The index is at 633 nm, from ε∞ in a finite field, with that spectrum's dispersion.", "check_against_measurements": {"summary": "Against measurements on dense films and bulk glasses of oxides and oxynitrides, this method's mean error, and its root-mean-square error in a change, were: density 1% low and 5% (45 cases); Young's modulus 18% low and 21% (29 cases); index 1% high and 3% (34 cases); dielectric constant κ 3% low and 37% (76 cases); Tauc gap 13% low and 23% (31 cases, and 1 with no value). Over amorphous materials of all sorts, they were 1% high and 2% for 50 bond lengths, and 1% high and 13% for 53 coordination numbers. No formation energy or thermal conductivity was compared.", "properties": {"density": {"bar": "met", "least_change_taken_as_resolved": "12%"}, "Young's modulus": {"bar": "missed, with an error in a change of 21% (23% among films), against a bar of 11% and 64% for predicting no change", "least_change_taken_as_resolved": "26%"}, "refractive index": {"bar": "missed, with an error in a change of 4.1% among films, against a bar of 3.5% and 19% for predicting no change", "least_change_taken_as_resolved": "7%"}, "dielectric constant κ": {"bar": "missed, with an error in a change of 37% (45% among films), against a bar of 15% and 90% for predicting no change", "least_change_taken_as_resolved": "57%"}, "mean bond length": {"bar": "missed, with an error in a change of 2.7% among films, against a bar of 2% and 22% for predicting no change", "least_change_taken_as_resolved": "4%"}, "mean coordination number": {"bar": "missed, with an error in a change of 13% (15% among films), against a bar of 10% and 69% for predicting no change", "least_change_taken_as_resolved": "17%"}}}, "atoms_in_the_cell": {"Ga": 12, "O": 67, "Sn": 17, "W": 5}, "density_g_per_cm3": 6.447, "youngs_modulus_gpa": 106.934, "mean_coordination": 5.559, "mean_bond_length_angstrom": 1.998, "formation_energy_ev_per_atom": -1.879, "bulk_modulus_gpa": 86.423, "shear_modulus_gpa": 41.326, "failures": [], "structure_from_the_learned_potential": {"cubic_cell_side_angstrom": 10.828, "positions_angstrom": {"Ga": [[1.759, 8.103, 1.966], [2.41, 6.913, 10.355], [7.861, 9.918, 9.262], [7.223, 8.902, 6.241], [8.6, 6.682, 7.664], [4.643, 3.054, 6.711], [1.63, 9.399, 9.389], [8.719, 0.422, 1.334], [4.797, 4.587, 9.647], [5.23, 6.39, 6.756], [0.523, 4.442, 3.539], [8.258, 9.611, 3.672]], "O": [[8.889, 5.21, 8.723], [1.4, 5.813, 5.1], [7.824, 0.324, 4.931], [7.714, 7.886, 9.12], [8.793, 2.388, 6.255], [9.607, 0.109, 3.001], [4.47, 5.527, 3.087], [10.12, 5.658, 3.114], [4.822, 2.492, 2.888], [1.186, 8.752, 5.906], [8.769, 9.744, 0.078], [9.124, 2.741, 8.817], [1.546, 0.71, 1.526], [10.333, 6.954, 10.817], [10.042, 1.311, 0.337], [2.147, 0.833, 4.047], [1.885, 7.632, 8.704], [2.837, 2.843, 1.122], [4.666, 7.251, 5.019], [9.143, 5.48, 6.091], [3.308, 6.166, 6.806], [8.479, 9.891, 7.387], [10.785, 0.274, 5.468], [4.937, 8.33, 7.914], [7.067, 5.979, 3.776], [7.309, 1.249, 0.389], [8.516, 8.064, 2.677], [0.4, 3.973, 10.421], [2.839, 8.923, 3.384], [3.091, 3.172, 5.673], [1.668, 1.966, 9.842], [6.486, 9.01, 4.527], [7.029, 7.119, 6.653], [0.071, 2.972, 4.695], [10.239, 7.556, 7.436], [6.042, 9.683, 9.905], [3.325, 10.092, 8.927], [6.269, 3.367, 9.436], [4.148, 0.003, 0.94], [3.921, 9.592, 5.789], [5.066, 8.196, 2.481], [5.979, 2.094, 5.686], [8.963, 8.525, 5.179], [6.563, 7.852, 0.637], [2.58, 0.595, 6.81], [2.21, 6.408, 1.385], [0.699, 5.121, 7.908], [2.922, 5.081, 10.134], [4.827, 1.373, 7.794], [8.491, 3.55, 0.413], [0.27, 10.228, 8.589], [6.068, 10.263, 6.936], [7.146, 10.502, 2.313], [4.27, 7.544, 10.461], [7.484, 0.888, 8.786], [0.324, 8.707, 2.872], [4.837, 10.768, 3.603], [5.15, 5.018, 0.663], [3.813, 3.663, 8.318], [5.678, 5.997, 8.731], [1.872, 8.668, 0.221], [5.193, 4.705, 5.941], [2.331, 4.24, 3.363], [8.025, 5.938, 0.898], [0.249, 3.203, 2.03], [7.938, 2.394, 3.18], [0.698, 2.686, 7.36]], "Sn": [[3.334, 4.691, 1.64], [6.262, 1.455, 3.727], [8.703, 7.833, 0.711], [6.188, 6.194, 2.039], [1.357, 6.784, 6.902], [7.301, 1.07, 6.816], [9.842, 3.918, 7.271], [1.836, 3.72, 8.871], [5.68, 9.694, 1.156], [1.162, 9.88, 4.184], [10.408, 9.496, 6.907], [1.54, 1.919, 5.702], [9.365, 1.674, 4.36], [9.606, 5.109, 10.659], [3.404, 1.214, 2.327], [3.378, 5.145, 4.901], [8.862, 6.575, 4.265]], "W": [[7.737, 2.519, 9.978], [0.793, 2.13, 0.659], [4.624, 8.856, 4.214], [4.085, 10.613, 7.403], [5.69, 7.786, 9.421]]}}, "structure_relaxed_by_dft": {"cubic_cell_side_angstrom": 10.767, "positions_angstrom": {"Ga": [[1.673, 7.966, 2.011], [2.328, 6.864, 10.309], [7.836, 9.884, 9.193], [7.223, 8.85, 6.171], [8.562, 6.661, 7.65], [4.639, 3.016, 6.675], [1.628, 9.404, 9.425], [8.65, 0.469, 1.346], [4.787, 4.552, 9.588], [5.207, 6.345, 6.717], [0.529, 4.393, 3.49], [8.22, 9.538, 3.622]], "O": [[8.858, 5.182, 8.697], [1.416, 5.828, 5.048], [7.787, 0.312, 4.888], [7.726, 7.854, 9.103], [8.708, 2.408, 6.205], [9.605, 0.093, 2.989], [4.456, 5.488, 3.065], [10.086, 5.625, 3.015], [4.791, 2.501, 2.807], [1.208, 8.745, 5.893], [8.718, 9.727, 0.09], [9.144, 2.723, 8.783], [1.505, 0.639, 1.501], [10.324, 6.902, 0.001], [9.945, 1.303, 0.275], [2.11, 0.828, 4.017], [1.872, 7.647, 8.665], [2.783, 2.8, 1.095], [4.579, 7.178, 4.969], [9.119, 5.47, 6.043], [3.298, 6.111, 6.821], [8.467, 9.86, 7.324], [10.719, 0.298, 5.474], [4.835, 8.366, 7.921], [7.051, 5.884, 3.754], [7.213, 1.267, 0.386], [8.403, 7.997, 2.591], [0.44, 3.94, 10.404], [2.785, 8.868, 3.352], [3.081, 3.16, 5.652], [1.653, 1.914, 9.766], [6.419, 8.954, 4.48], [6.974, 7.092, 6.652], [0.07, 2.979, 4.705], [10.192, 7.547, 7.405], [6.003, 9.669, 9.816], [3.306, 10.113, 8.982], [6.301, 3.401, 9.296], [4.131, 0.061, 0.87], [3.936, 9.552, 5.77], [5.03, 8.143, 2.438], [5.926, 2.06, 5.594], [8.907, 8.454, 5.112], [6.494, 7.836, 0.575], [2.607, 0.575, 6.807], [2.152, 6.296, 1.398], [0.71, 5.1, 7.863], [2.914, 5.055, 10.063], [4.884, 1.35, 7.771], [8.44, 3.524, 0.456], [0.232, 10.216, 8.645], [6.065, 10.178, 6.908], [7.089, 10.471, 2.311], [4.198, 7.503, 10.423], [7.464, 0.908, 8.726], [0.239, 8.539, 2.959], [4.771, 10.719, 3.53], [5.147, 4.959, 0.66], [3.805, 3.596, 8.284], [5.644, 5.995, 8.682], [1.826, 8.614, 0.297], [5.193, 4.663, 5.902], [2.338, 4.165, 3.352], [7.947, 5.919, 0.846], [0.207, 3.109, 2.05], [7.935, 2.338, 3.087], [0.702, 2.662, 7.326]], "Sn": [[3.334, 4.624, 1.63], [6.228, 1.454, 3.645], [8.649, 7.797, 0.61], [6.153, 6.189, 2.036], [1.361, 6.772, 6.868], [7.244, 1.067, 6.759], [9.795, 3.903, 7.221], [1.838, 3.687, 8.819], [5.632, 9.67, 1.135], [1.097, 9.832, 4.141], [10.404, 9.495, 6.935], [1.556, 1.894, 5.689], [9.328, 1.669, 4.338], [9.571, 5.062, 10.646], [3.358, 1.192, 2.302], [3.378, 5.127, 4.872], [8.842, 6.532, 4.202]], "W": [[7.722, 2.51, 9.91], [0.773, 2.083, 0.633], [4.564, 8.811, 4.19], [4.108, 10.521, 7.436], [5.629, 7.754, 9.405]]}}, "run_times": ["melt and quench on the learned potential PET-MAD-S 1.6 (with VASP's single points, to correct its pressure), 6 runs (100 to 104 atoms): 2,630 to 3,779 s each on 16 vCPUs (AMD EPYC, Intel Xeon).", "r²SCAN+rVV10 relaxation in VASP, 6 runs (100 to 104 atoms): 946 to 6,998 s each on 16 vCPUs (AMD EPYC).", "r²SCAN response to a field in VASP, 4 runs (100 to 101 atoms): 2,288 to 3,922 s each on 16 vCPUs (AMD EPYC).", "r²SCAN response to a field in VASP (again, by damped steps, as the Born charges had missed their sum rule) (101 atoms): 6,063 s on 16 vCPUs (AMD EPYC).", "r²SCAN+rVV10 force constants in VASP, 4 runs (100 to 101 atoms): 1,509 to 1,941 s each on 16 vCPUs (AMD EPYC, Intel Xeon).", "r²SCAN+rVV10 elastic constants in VASP, 6 runs (100 to 104 atoms): 2,338 to 3,272 s each on 16 vCPUs (AMD EPYC).", "HSE06 levels in VASP, 4 runs (100 to 101 atoms): 168 to 456 s each on 16 vCPUs (AMD EPYC).", "r²SCAN optical spectrum in VASP, 4 runs (100 to 101 atoms): 1,250 to 2,076 s each on 16 vCPUs (AMD EPYC)."]}